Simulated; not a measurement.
{"formula": "Na3Sc3NpSe8", "space_group": "R-3m", "property": "band gap", "method": {"name": "HSE06, without phonons or spin–orbit coupling", "program": "dft", "known_error": "We have no test on such magnets, and in our tests on four magnetic dioxides of actinides HSE06 missed the measured gap by 0.3 eV on average."}, "notes": ["Whether the gap is direct is judged in the zone of the magnetic cell, which is twice as large as the crystal's primitive cell and folds its bands.", "Spin–orbit coupling, which is left out, splits a partly filled f shell, and may change this gap markedly.", "The remaining notes are on the crystal's structure and ground state.", "A partly filled 5f shell has several states in r²SCAN, and a calculation can end in one that is up to 0.1 eV per atom above the lowest, with another gap and another ranking of the magnetic orders.", "The ground state's moments on neptunium are the spins alone, without the orbital moments that spin–orbit coupling brings. The real moments on neptunium, and their order, may be quite different, or they may vanish.", "r²SCAN puts the filled 5f levels of neptunium too high and the empty ones too low, so the real gap may be much wider than r²SCAN's.", "r²SCAN+rVV10 can choose the wrong magnetic order, or give one to a crystal that really has none."], "caution": "The crystal's structure or ground state is in some doubt; see the notes after the results.", "values": {"band_gap_eV": 2.22, "gap_type": "indirect", "least_direct_gap_eV": 2.4, "band_gap_with_spin_orbit_eV": null}, "structure": {"cell": {"a": 7.886, "c": 20.506}, "sites": [["Na", "9d", 0.5, 0, 0.5], ["Sc", "9e", 0.5, 0, 0], ["Np", "3a", 0, 0, 0], ["Se", "6c", 0, 0, 0.2596], ["Se", "18h", 0.1608, 0.8392, 0.5916]], "relaxed_in": "r²SCAN+rVV10", "starting_structure": "a calculated one from the Alexandria database"}, "ground_state": {"method": "r²SCAN+rVV10", "program": "dft", "energy_above_hull_meV_per_atom": 26, "band_gap_eV": 1.4, "band_gap_with_spin_orbit_eV": 1.19, "magnetic_order": "antiferromagnetic"}, "notes_on_the_results": {"notes": ["HSE06 with spin–orbit coupling isn't set up here for magnets. The change that the coupling makes in r²SCAN+rVV10 would leave a gap of 2.02 eV, but what it does to this partly filled shell there needn't hold in HSE06.", "The remaining notes are on the crystal's structure and ground state.", "The ground state's band edges weren't searched for again with spin–orbit coupling, so its gap with that may be too wide."]}, "run_times": {"this_property": ["HSE06 single point with band energies, 2 runs (30 atoms, 15 k-points, bands at 5 k-points, spin-polarised): 22 to 27 min each on 32 vCPUs (Intel Xeon).", "PBEsol+U single point, 2 runs (30 atoms, 4 k-points, spin-polarised): 53 s to 10 min each on 4 vCPUs (Intel Xeon).", "PBEsol+U search for the lowest filling of the orbitals (30 atoms, 4 k-points, spin-polarised, light settings): 2.2 min on 16 vCPUs (Intel Xeon).", "Together these used 27 vCPU-hours."]}}